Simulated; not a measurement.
{"material": "amorphous Sb₅Se₉₅", "family": "selector and phase-change alloys", "design": {"base": "Se", "second": "Sb", "second_percent": 5, "third": null, "third_percent": 0, "fourth": null, "fourth_percent": 0}, "nominal_atomic_percent": {"Sb": 5.0, "Se": 95.0}, "method": "One cell of this glass, which learned potentials quenched from the melt and DFT then relaxed. One cell's values scatter about the glass's. The melts were cooled under a load, which was chosen to bring six trial glasses near their measured densities. So fast a quench leaves more disorder than a real glass has, and the composition may really crystallise or unmix. VASP then calculated the cells in r²SCAN+rVV10 at one k-point, without spin. A learned potential proposes how the ions follow a strain or a field, and directions in which it slides are pinned. That can leave one cell's modulus a fifth too high. The moduli are Voigt's averages, an upper bound. Neighbours are counted within 0.4 Å of the sum of their covalent radii but not across four-membered rings, and their means are over the atoms. The mean bond length averages each kind of bond's median. The formation energy is from the elements' crystals and molecules, with no correction. The electrons' responses are plain r²SCAN's. The spectrum is of independent electrons on a finer mesh, with the empty bands raised by HSE06's shift. Tauc's line is fitted where α is 100,000 to 400,000 per cm. The index is at 1550 nm, from that spectrum alone. The index leaves out the defects' absorption, below the Tauc gap or under 0.25 eV in r²SCAN. A nearly gapless cell's index can be a fifth from the others'.", "check_against_measurements": {"summary": "Against measurements on chalcogenide films and glasses, this method's mean error, and its root-mean-square error in a change, were: density 3% low and 4% (32 cases, and 1 with no value); Young's modulus 14% low and 20% (32 cases); index 7% high and 11% (18 cases); dielectric constant κ 4% high and 24% (8 cases, and 2 with no value); Tauc gap 22% low and 29% (27 cases). Over amorphous materials of all sorts, they were 1% high and 2% for 50 bond lengths, and 1% high and 13% for 53 coordination numbers. Between like materials the Tauc gap did no better than predicting no change. There were too few cases to judge dielectric constant κ. No formation energy or thermal conductivity was compared.", "properties": {"density": {"bar": "met", "least_change_taken_as_resolved": "10%"}, "Young's modulus": {"bar": "missed, with an error in a change of 20%, against a bar of 13% and 44% for predicting no change", "least_change_taken_as_resolved": "22%"}, "refractive index": {"bar": "missed, with an error in a change of 11%, against a bar of 3.5% and 22% for predicting no change", "least_change_taken_as_resolved": "13%"}, "mean bond length": {"bar": "missed, with an error in a change of 2.7% among films, against a bar of 2% and 22% for predicting no change", "least_change_taken_as_resolved": "4%"}, "mean coordination number": {"bar": "missed, with an error in a change of 13% (15% among films), against a bar of 10% and 69% for predicting no change", "least_change_taken_as_resolved": "17%"}}, "failed": {"Tauc gap, between like materials": "an error in a change of 29%, against a bar of 9% and 24% for predicting no change"}}, "atoms_in_the_cell": {"Sb": 6, "Se": 95}, "density_g_per_cm3": 4.289, "youngs_modulus_gpa": 12.296, "mean_coordination": 2.099, "mean_bond_length_angstrom": 2.422, "formation_energy_ev_per_atom": 0.062, "static_dielectric_constant": 9.78, "refractive_index": 2.753, "tauc_gap_ev": 1.427, "bulk_modulus_gpa": 10.584, "shear_modulus_gpa": 4.706, "electronic_dielectric_constant": 7.826, "hse06_gap_between_levels_at_gamma_ev": 0.823, "failures": [], "structure_from_the_learned_potential": {"cubic_cell_side_angstrom": 14.56, "positions_angstrom": {"Sb": [[1.471, 1.299, 9.212], [12.616, 3.045, 12.418], [10.402, 0.483, 1.298], [3.014, 7.985, 7.61], [5.153, 11.053, 8.541], [13.53, 5.252, 7.71]], "Se": [[13.138, 0.982, 2.094], [3.454, 12.646, 7.34], [7.621, 2.225, 11.281], [13.177, 9.301, 9.694], [0.04, 6.634, 11.372], [1.172, 5.258, 6.28], [13.042, 12.381, 3.196], [8.156, 10.281, 10.172], [4.146, 3.396, 10.396], [14.221, 6.328, 2.984], [5.0, 13.304, 2.411], [8.954, 11.512, 6.707], [4.639, 5.941, 4.906], [0.29, 13.346, 14.512], [10.129, 13.615, 3.56], [0.745, 6.967, 9.166], [8.021, 5.524, 3.893], [1.392, 11.988, 9.841], [11.674, 1.34, 10.7], [7.519, 6.413, 14.419], [2.363, 5.316, 1.347], [8.181, 8.957, 12.166], [0.394, 8.769, 5.066], [10.303, 8.03, 12.241], [6.422, 0.618, 12.555], [4.622, 4.38, 1.575], [10.786, 4.22, 1.003], [6.765, 5.541, 5.863], [0.446, 4.466, 4.177], [3.811, 9.98, 4.314], [5.144, 12.415, 10.829], [1.299, 10.023, 6.726], [13.482, 9.253, 1.72], [5.768, 5.472, 13.187], [11.771, 11.712, 7.83], [10.666, 12.587, 0.273], [4.283, 3.864, 3.806], [2.802, 13.196, 3.199], [8.753, 9.17, 6.476], [13.969, 0.483, 5.7], [1.668, 1.119, 5.514], [10.182, 2.965, 2.954], [10.081, 0.061, 11.862], [9.379, 4.969, 10.909], [3.077, 1.501, 11.285], [11.483, 7.872, 8.841], [1.33, 4.925, 12.277], [10.437, 0.77, 5.156], [5.322, 0.986, 6.09], [4.889, 6.034, 8.404], [11.264, 2.799, 7.712], [9.037, 3.498, 7.494], [7.002, 14.189, 4.936], [10.689, 7.398, 1.99], [11.389, 13.978, 8.174], [12.179, 7.333, 6.69], [3.446, 9.468, 9.68], [7.853, 3.268, 3.15], [5.035, 8.967, 6.073], [11.52, 9.925, 13.113], [11.745, 5.23, 11.19], [8.224, 8.944, 4.214], [1.876, 11.97, 13.438], [10.233, 2.791, 13.762], [2.369, 8.391, 3.563], [7.535, 12.395, 10.885], [6.54, 7.787, 1.536], [0.667, 10.859, 11.773], [14.309, 3.052, 9.9], [0.232, 11.187, 2.119], [7.685, 0.299, 1.552], [6.818, 9.969, 0.847], [14.49, 13.878, 9.923], [11.834, 13.461, 13.039], [13.462, 8.931, 13.952], [4.905, 14.421, 8.052], [11.844, 11.142, 10.162], [6.567, 1.706, 0.08], [13.927, 12.7, 5.365], [9.093, 5.532, 8.661], [4.892, 7.212, 11.876], [9.338, 14.452, 7.049], [4.888, 12.789, 0.103], [12.559, 3.529, 5.886], [13.916, 2.962, 1.148], [2.125, 0.898, 3.231], [6.154, 2.573, 9.478], [1.364, 2.265, 0.063], [11.84, 6.094, 3.525], [6.236, 7.085, 9.958], [4.631, 10.49, 0.013], [2.226, 6.46, 13.946], [0.46, 0.722, 13.134], [6.726, 12.048, 5.723], [10.191, 9.455, 3.026]]}}, "structure_relaxed_by_dft": {"cubic_cell_side_angstrom": 14.717, "positions_angstrom": {"Sb": [[1.644, 1.399, 9.458], [13.298, 2.981, 12.364], [10.616, 0.868, 1.455], [2.704, 8.185, 8.063], [5.235, 11.034, 8.575], [13.333, 5.677, 7.767]], "Se": [[13.153, 1.498, 2.376], [3.471, 12.673, 7.441], [8.009, 2.011, 11.411], [12.864, 9.799, 10.071], [0.431, 7.181, 11.824], [0.98, 6.033, 6.511], [12.946, 12.611, 3.13], [8.143, 9.936, 9.928], [4.582, 3.146, 10.426], [14.451, 6.722, 2.939], [5.271, 12.799, 2.191], [9.045, 11.929, 6.568], [4.392, 4.662, 5.313], [0.399, 13.455, 14.69], [10.294, 14.242, 3.785], [0.465, 7.469, 9.528], [7.802, 5.683, 4.506], [1.547, 12.295, 10.024], [12.018, 1.424, 10.712], [7.687, 6.08, 14.093], [2.636, 5.45, 1.483], [8.008, 8.531, 11.826], [0.359, 9.081, 5.071], [10.217, 8.182, 12.51], [6.908, 0.4, 12.742], [4.785, 4.255, 1.581], [11.078, 4.43, 0.694], [6.612, 4.404, 6.063], [0.602, 5.098, 4.367], [3.88, 10.1, 4.816], [5.529, 12.396, 10.846], [1.13, 10.129, 6.91], [13.367, 9.374, 1.325], [5.779, 5.212, 13.069], [11.942, 12.165, 7.874], [10.936, 13.179, 0.338], [4.169, 3.125, 3.532], [2.991, 12.614, 2.741], [8.638, 9.629, 6.254], [14.361, 0.242, 5.59], [1.964, 0.466, 5.235], [10.26, 3.571, 2.725], [10.519, 0.183, 12.013], [9.899, 4.903, 11.593], [3.304, 1.476, 11.489], [11.399, 8.1, 9.307], [1.44, 5.148, 12.537], [9.714, 1.339, 5.199], [5.228, 1.112, 6.463], [3.786, 5.79, 8.589], [11.688, 2.998, 7.979], [9.387, 3.452, 8.219], [6.363, 14.361, 4.808], [10.662, 7.359, 2.28], [11.579, 14.448, 7.866], [11.919, 7.747, 7.015], [3.572, 9.631, 9.996], [7.949, 4.169, 2.723], [4.786, 8.57, 6.36], [10.796, 10.36, 13.365], [12.181, 5.368, 11.901], [8.177, 9.546, 3.943], [1.886, 11.938, 13.712], [10.625, 2.534, 13.962], [2.374, 8.866, 3.615], [7.895, 12.132, 10.705], [6.974, 7.384, 1.235], [0.678, 11.137, 11.878], [0.023, 3.327, 10.08], [14.567, 11.262, 2.026], [7.957, 0.486, 1.604], [7.292, 9.564, 0.561], [0.04, 14.17, 10.125], [12.257, 13.748, 13.26], [13.007, 9.747, 13.733], [4.95, 14.396, 8.246], [11.554, 11.728, 10.21], [6.688, 1.617, 0.043], [13.852, 12.687, 5.31], [9.359, 5.498, 9.375], [4.902, 6.983, 11.794], [9.309, 0.184, 7.172], [5.381, 12.425, 14.59], [12.541, 3.893, 5.97], [14.176, 3.139, 1.112], [2.178, 0.109, 2.919], [6.52, 2.151, 9.557], [1.516, 2.255, 0.234], [12.171, 6.517, 3.809], [5.724, 6.508, 9.613], [5.154, 10.126, 14.344], [2.454, 6.602, 14.252], [0.84, 0.692, 13.351], [6.712, 12.38, 5.825], [10.22, 9.636, 2.838]]}}, "run_times": ["melt and quench on a learned NEP in LAMMPS, and an anneal on PET-MAD-S 1.6, 6 runs (97 to 101 atoms): 680 to 1,158 s each on 4 vCPUs (AMD EPYC, Intel Xeon).", "r²SCAN+rVV10 relaxation in VASP, 6 runs (97 to 101 atoms): 919 to 2,562 s each on 16 vCPUs (AMD EPYC).", "r²SCAN response to a field in VASP, 3 runs (97 to 101 atoms): 1,474 to 7,186 s each on 16 vCPUs (AMD EPYC, Intel Xeon).", "r²SCAN+rVV10 force constants in VASP, 3 runs (97 to 101 atoms): 640 to 764 s each on 16 vCPUs (AMD EPYC, Intel Xeon).", "r²SCAN+rVV10 elastic constants in VASP, 5 runs (97 to 101 atoms): 921 to 1,307 s each on 16 vCPUs (AMD EPYC).", "HSE06 levels in VASP, 4 runs (97 to 101 atoms): 164 to 285 s each on 16 vCPUs (AMD EPYC).", "r²SCAN optical spectrum in VASP, 4 runs (97 to 101 atoms): 688 to 1,066 s each on 16 vCPUs (AMD EPYC, Intel Xeon).", "r²SCAN response to a field in VASP, with no result: 97 s on 16 vCPUs (AMD EPYC).", "r²SCAN+rVV10 elastic constants in VASP, with no result: 337 s on 16 vCPUs (AMD EPYC)."]}